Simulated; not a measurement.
{"formula": "LiGaS2", "space_group": "Pna2_1", "property": "spontaneous polarisation and its reversal", "method": {"name": "r²SCAN, by the Berry phase along a path from a relaxed non-polar structure, at 0 K", "program": "The DFT code, with our own scripts for that structure, the path, the branch and the barrier", "known_error": "In our tests on 22 ferroelectric phases, the polarisation at 0 K was typically 28% from the one measured at finite temperature and usually too high, by half or more in all five with barriers under 5 meV per atom. At worst it was 6.6 times the measured one in SrBi₂Ta₂O₉ and 3.5 times in Sn₂P₂S₆, or 1.9 and 2.3 times other published values, which we took up only after seeing those misses. No measurement tests the barrier or the field."}, "notes": ["The polarisation is the change from the reference, a non-polar structure halfway to the reversed crystal, on the one branch that the Berry phase follows over 7 points of a path from there to the crystal, which are interpolated and not relaxed. It is the charge that this route carries, and one that moves other atoms, or turns whole molecules, can give another size or the opposite sign.", "The reference was relaxed with its symmetry held, and is given with its own axes, origin and order of sites.", "The shifts of the crystal's sites run from the reference to the crystal, and are measured from the mean of the S atoms.", "The reference is the top of the path. Another route could be easier.", "The ideal field comes from the path's steepest slope of the energy against the polarisation, with the whole crystal turning over at once. Real crystals switch at far lower fields, by moving the walls between domains, if they don't break down first.", "Of six far references that were found, DFT was given only the two that a learned potential, PET-OMat, chose after relaxing each itself. No value here is the potential's.", "The remaining notes are on the crystal's structure and ground state.", "The gap in r²SCAN is typically 20 to 30% too narrow, by our tests."], "caution": "Some of these results are doubtful; see the notes after them.", "values": {"spontaneous_polarisation_μC_per_cm2": 61.1, "switching_barrier_upper_bound_meV_per_atom": 146, "polar_well_depth_upper_bound_meV_per_atom": 146, "ideal_switching_field_upper_bound_MV_per_cm": 37.0, "its_components_along_the_axes_μC_per_cm2": {"c": 61.1}, "quanta_between_branches_μC_per_cm2": {"c": 31.2}, "shifts_along_the_polarisation_Å": {"Li": 0.75, "Ga": 0.78, "S1": -0.06, "S2": 0.06}, "reference_band_gap_eV": 2.06, "reference_energy_above_the_crystal_meV_per_atom": 146, "reference_structure": {"space_group": "Pnma", "cell": {"a": 6.604, "b": 5.351, "c": 8.707}, "sites": [["Li", "4c", 0.0868, 0.25, 0.1218], ["Ga", "4c", 0.0753, 0.25, 0.6298], ["S", "4c", 0.4218, 0.25, 0.6373], ["S", "4c", 0.4503, 0.25, 0.1086]]}}, "structure": {"cell": {"a": 6.532, "b": 7.87, "c": 6.244}, "sites": [["Li", "4a", 0.0854, 0.1224, 0], ["Ga", "4a", 0.0734, 0.626, 0.0037], ["S", "4a", 0.0663, 0.6163, 0.3699], ["S", "4a", 0.0944, 0.1363, 0.3892]], "relaxed_in": "r²SCAN", "starting_structure": "a measured one from the Crystallography Open Database"}, "ground_state": {"method": "r²SCAN", "program": "dft", "energy_above_hull_meV_per_atom": 0, "magnetic_order": "none"}, "notes_on_the_results": {"notes": ["The path has a gap at every point that was calculated.", "The search went on to far references, which take a large shear, or a shift of over 1.2 Å for some atom or 0.56 Å as a root mean square. Their paths' values are printed only for comparison, since a real crystal may well not switch by so long a route.", "A far one, in space group I4_1/amd, lies 215 meV per atom above the crystal. Its unrelaxed path's barrier is 215 meV per atom, and it carries 61.1 μC/cm².", "A far one, in space group C222_1, lies 309 meV per atom above the crystal. Its unrelaxed path's barrier is 681 meV per atom, and it carries 32.4 μC/cm²."]}, "run_times": {"this_property": ["r²SCAN relaxation, 6 runs (16 atoms): from 14 s (36 k-points, 2 steps) to 49 s (32 k-points, 13 steps) on 4 vCPUs, summing to 2.4 min.", "r²SCAN relaxation (16 atoms, 144 k-points, 2 steps): 8 s on 16 vCPUs (AMD EPYC).", "r²SCAN single point, 3 runs: from 10 s (8 atoms, 300 k-points) to 26 s (16 atoms, 120 k-points) on 4 vCPUs (AMD EPYC), summing to 51 s.", "r²SCAN single point with band energies, 2 runs (16 atoms): 12 s (36 k-points, bands at 72 k-points) and 12 s (32 k-points, bands at 55 k-points) on 16 vCPUs (AMD EPYC).", "r²SCAN single point with band energies, 6 runs: from 9 s (8 atoms, 75 k-points, bands at 58 k-points) to 30 s (16 atoms, 32 k-points, bands at 11 k-points) on 4 vCPUs (AMD EPYC), summing to 94 s.", "r²SCAN single point with Berry-phase polarisation, 19 runs (16 atoms): from 49 s to 3.0 min (both of those: 144 k-points) on 4 vCPUs (AMD EPYC), summing to 27 min.", "r²SCAN single point with Berry-phase polarisation, 9 runs (16 atoms, 150 k-points): 43 to 74 s each on 16 vCPUs (AMD EPYC), summing to 7.8 min.", "The learned potential PET-OMat, screening of polarisation-switching paths (16 atoms, 6 paths): 30 s on 4 vCPUs (Intel Xeon).", "Together these used 4.4 vCPU-hours."]}}